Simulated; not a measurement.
{"formula": "Y2IrPdSi4", "space_group": "Amm2", "property": "electric field gradients and quadrupole couplings", "method": {"name": "r²SCAN", "program": "our DFT code", "known_error": "These runs use's own PAW data, which differ from the ground state's."}, "notes": ["The gradients are for atoms at rest. Vzz is the tensor's principal value of largest size. A coupling is the size of eQVzz/h, for the isotope's tabulated quadrupole moment Q (Stone, IAEA, INDC(NDS)-0833, 2021). A site's number counts its element's sites in the structure's order.", "Spin–orbit coupling is left out, which can move the gradients at and beside Ir. In our tests it moved some heavy elements' by next to nothing, and Bi's in Bi₂Se₃ by over half."], "caution": "Some of these results are doubtful; see the notes after them.", "values": {"sites": {"Y1": {"Vzz_1e21_V_per_m2": 2.74, "asymmetry": 0.2}, "Y2": {"Vzz_1e21_V_per_m2": 3.73, "asymmetry": 0.36}, "Ir": {"Vzz_1e21_V_per_m2": -3.39, "asymmetry": 0.32, "Vzz_axis": "along a", "isotope": "191Ir", "quadrupole_coupling_size_MHz": 67.0, "highest_NQR_line_MHz": 34.0}, "Pd": {"Vzz_1e21_V_per_m2": -1.83, "asymmetry": 0.68, "isotope": "105Pd", "quadrupole_coupling_size_MHz": 29.2, "highest_NQR_line_MHz": 8.16}, "Si1": {"Vzz_1e21_V_per_m2": 3.4, "asymmetry": 0.41}, "Si2": {"Vzz_1e21_V_per_m2": -3.17, "asymmetry": 0.72}, "Si3": {"Vzz_1e21_V_per_m2": 3.2, "asymmetry": 0.84}, "Si4": {"Vzz_1e21_V_per_m2": 3.59, "asymmetry": 0.31}}}, "structure": {"cell": {"a": 4.156, "b": 4.124, "c": 16.744}, "sites": [["Y", "2a", 0, 0, 0], ["Y", "2b", 0.5, 0, 0.2092], ["Ir", "2a", 0, 0, 0.7837], ["Pd", "2b", 0.5, 0, 0.4317], ["Si", "2a", 0, 0, 0.3554], ["Si", "2a", 0, 0, 0.6443], ["Si", "2b", 0.5, 0, 0.5724], ["Si", "2b", 0.5, 0, 0.8537]], "relaxed_in": "r²SCAN", "starting_structure": "a calculated one from the Open Quantum Materials Database"}, "ground_state": {"method": "r²SCAN", "program": "our DFT code", "energy_above_hull_meV_per_atom": 43, "magnetic_order": "none"}, "notes_on_the_results": {"notes": ["By Löwdin's projections in our DFT code, Ir's d orbitals hold 8.16 electrons, and dxy + dx²−y² − (dxz + dyz)/2 − dz² is −0.01, with z along the axis of Vzz. These counts move charge from anions to cations, so they compare only between sites with like neighbours, and to about 0.03 electron. A positive imbalance makes Vzz more positive, but uneven p orbitals, which aren't counted, often outweigh it.", "The gradient at Pd is what is left of large parts that cancel. In our repeats of gradients over 0.3 × 10²¹ V/m² that passed our other checks, our DFT code's and VASP's sizes differed by over a quarter at 3 of 36 sites of Pd.", "The gradient at Ir is less sure than the known error says.", "At Y1, Y2, Pd, Si1, Si2, Si3 and Si4, a coarser mesh of k-points may change the gradient by up to a quarter, or by 0.04 × 10²¹ V/m² where it is small.", "Where the asymmetry is near 1, Vzz's sign and axis say little."]}, "run_times": {"this_property": ["Our DFT code, r²SCAN single point with electric field gradients (8 atoms, 2,750 k-points): 3.9 min on 4 vCPUs (Intel Xeon).", "Our DFT code, r²SCAN single point with electric field gradients on a coarser k-mesh as a check (8 atoms, 1,296 k-points): 38 s on 4 vCPUs (Intel Xeon).", "Our DFT code, r²SCAN single point (8 atoms, 576 k-points): 35 s on 4 vCPUs (AMD EPYC).", "Together these used 20 vCPU-minutes."]}}